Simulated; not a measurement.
{"formula": "Pr3Ni2Ga2", "space_group": "Pbcm", "property": "electric field gradients and quadrupole couplings", "method": {"name": "r²SCAN", "program": "our DFT code", "known_error": "In our tests on 74 crystals, 83 quadrupole couplings of various elements lay typically 10% from the measured ones, and within 25% four times in five, though small ones can be far off."}, "notes": ["The gradients are for atoms at rest. Vzz is the tensor's principal value of largest size. A coupling is the size of eQVzz/h, for the isotope's tabulated quadrupole moment Q (Stone, IAEA, INDC(NDS)-0833, 2021). A site's number counts its element's sites in the structure's order.", "The gradient at Ni is less sure than the known error says. In our repeats of gradients over 0.3 × 10²¹ V/m² that passed our other checks, our DFT code's and VASP's sizes differed by over a quarter at 17 of 48 sites of Ni and 12 of 44 of Ir, against 4% of all others.", "In our tests on five metals of lanthanides with 4f in the core, each relaxed in both codes, our DFT code's and VASP's gradients at atoms other than the lanthanide and Pt differed by up to a quarter, and small ones and their asymmetries by more.", "Any hyperfine field from the 4f moments of Pr is left out.", "The remaining notes are on the crystal's structure and ground state.", "Pr is calculated as trivalent, with its 4f electrons held in the core, so their moment and levels are left out. Its PAW file is pslibrary's, regenerated with an added f projector that was set by agreement with VASP."], "caution": "Some of these results are doubtful; see the notes after them.", "structure": {"cell": {"a": 5.71, "b": 8.201, "c": 13.03}, "sites": [["Pr", "4d", 0.1552, 0.2477, 0.25], ["Pr", "8e", 0.3498, 0.6051, 0.5978], ["Ni", "8e", 0.1116, 0.5322, 0.0873], ["Ga", "4c", 0.1407, 0.25, 0], ["Ga", "4d", 0.3287, 0.6009, 0.25]], "relaxed_in": "r²SCAN", "starting_structure": "a calculated one from the Materials Project"}, "values": {"sites": {"Pr1": {"Vzz_1e21_V_per_m2": null}, "Pr2": {"Vzz_1e21_V_per_m2": null}, "Ni": {"Vzz_1e21_V_per_m2": 6.39, "asymmetry": 0.07, "isotope": "61Ni", "quadrupole_coupling_size_MHz": 25.0, "highest_NQR_line_MHz": 12.5}, "Ga1": {"Vzz_1e21_V_per_m2": -3.01, "asymmetry": 0.18, "Vzz_axis": "at 54° to its shortest bond (to Ni)", "isotope": "69Ga", "quadrupole_coupling_size_MHz": 12.4, "highest_NQR_line_MHz": 6.25}, "Ga2": {"Vzz_1e21_V_per_m2": -0.76, "asymmetry": 0.36, "Vzz_axis": "along c", "isotope": "69Ga", "quadrupole_coupling_size_MHz": 3.14, "highest_NQR_line_MHz": 1.6}}}, "ground_state": {"method": "r²SCAN", "program": "our DFT code", "energy_above_hull_meV_per_atom": 7, "magnetic_order_without_4f_moments": "none"}, "notes_on_the_results": {"notes": ["In 10²¹ V/m², Vzz comes out as +7.68 (asymmetry 0.22) at Pr1 and +12.1 (asymmetry 0.59) at Pr2. That isn't given as a value, since the 4f electrons are frozen as a round shell, which leaves out their own gradient.", "By Löwdin's projections, Ga1's p orbital along the axis of Vzz holds 0.92 electrons, and the two across it 0.85 each on average; Ga2's p orbital along the axis of Vzz holds 0.89 electrons, and the two across it 0.84 each on average. These counts move charge from anions to cations, so they compare only between sites with like neighbours, and to about 0.03 electron. In our tests an imbalance of under 0.2 electron followed the gradient poorly.", "At Ni, a coarser mesh of k-points may change the gradient by up to a quarter, or by 0.04 × 10²¹ V/m² where it is small."]}, "run_times": {"this_property": ["Our DFT code, r²SCAN single point with electric field gradients, 2 runs (28 atoms): 26 s (108 k-points) and 53 s (168 k-points) on 16 vCPUs.", "Our DFT code, r²SCAN single point (28 atoms, 150 k-points): 1.9 min on 16 vCPUs (Intel Xeon).", "Together these used 51 vCPU-minutes."]}}